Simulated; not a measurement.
{"formula": "TaS2", "space_group": "P6_3/mmc", "property": "electric field gradients and quadrupole couplings", "method": {"name": "r²SCAN+rVV10", "program": "dft", "known_error": "In our tests on 74 crystals, none a known magnet or with a U, 83 quadrupole couplings lay typically 10% from the measured ones, but small ones can be far off, and in four salts with nearly degenerate d orbitals Fe's Mössbauer splittings were mostly 1.6 to 3 times too large."}, "notes": ["The gradients are for atoms at rest. Vzz is the tensor's principal value of largest size. A coupling is the size of eQVzz/h, for the isotope's tabulated quadrupole moment Q (Stone, IAEA, INDC(NDS)-0833, 2021).", "Spin–orbit coupling is left out, which can move the gradients at and beside Ta. In our tests it moved some heavy elements' by next to nothing, and Bi's in Bi₂Se₃ by over half.", "The remaining notes are on the crystal's structure and ground state.", "The ground state's two gaps alone don't show whether spin–orbit coupling has inverted the bands.", "The magnetic orders were compared without spin–orbit coupling, which is strong on Ta, and can change which is lowest.", "r²SCAN+rVV10 can choose the wrong magnetic order, or give one to a crystal that really has none."], "caution": "The crystal's structure or ground state is in some doubt; see the notes after the results.", "values": {"sites": {"Ta": {"Vzz_1e21_V_per_m2": -17.5, "asymmetry": 0.11, "isotope": "181Ta", "quadrupole_coupling_size_MHz": 1342, "highest_NQR_line_MHz": 287}, "S": {"Vzz_1e21_V_per_m2": -3.59, "asymmetry": 0.01, "Vzz_axis": "along c", "isotope": "33S", "quadrupole_coupling_size_MHz": 6.02, "highest_NQR_line_MHz": 3.01}}}, "structure": {"cell": {"a": 3.324, "c": 12.227}, "sites": [["Ta", "2b", 0, 0, 0.25], ["S", "4f", "1/3", "2/3", 0.1226]], "relaxed_in": "r²SCAN+rVV10", "starting_structure": "a measured one from the Crystallography Open Database"}, "ground_state": {"method": "r²SCAN+rVV10", "program": "dft", "energy_above_hull_meV_per_atom": 0, "magnetic_order": "antiferromagnetic"}, "notes_on_the_results": {"notes": ["By Löwdin's projections, S's p orbital along the axis of Vzz holds 1.55 electrons, and the two across it 1.45 each on average. These counts move charge from anions to cations, so they compare only between sites with like neighbours, and to about 0.03 electron. So small an imbalance says little about the gradient.", "The gradients are those of the magnetic state, whose order, uneven filling of the orbitals or slight distortion can give a site a gradient or an asymmetry that the structure's symmetry forbids. Where it makes a site's atoms differ, the largest is given. Vzz runs from −3.59 to −3.36 at S and from −17.5 to −16.2 at Ta. An NQR line leaves out the hyperfine field of that order, which would split it.", "The remaining notes are on the crystal's structure and ground state.", "In its magnetic order, a distortion shifts atoms by up to 0.01 Å, which is averaged out in the structure that is given.", "Calculated moments can open a gap as narrow as this crystal's in one that is really a metal, as r²SCAN's do in TaSe₂, though a real gap may also be wider."]}, "run_times": {"this_property": ["r²SCAN+rVV10 single point with electric field gradients (24 atoms, 256 k-points, spin-polarised): 90 s on 16 vCPUs (Intel Xeon).", "r²SCAN+rVV10 single point (24 atoms, 256 k-points, spin-polarised): 65 s on 16 vCPUs (AMD EPYC).", "Together these used 41 vCPU-minutes."]}}